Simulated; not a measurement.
{"formula": "Ba2La2Co4O11", "space_group": "Pmmm", "property": "surface energy and band edges", "of": {"face": "(0 1 0)", "terminations": ["Ba2O2, with 2 Co at 1.91 Å beneath it as cut", "2 Co, with O at 0.11 Å beneath it as cut"]}, "method": {"name": "r²SCAN on a slab, with HSE06 for the band edges that are marked so", "program": "dft", "known_error": "We haven't tested such a face's values against measurement."}, "notes": ["The slab was started in the crystal's magnetic order, and no other was tried at the face.", "The surface stress is rough: in our test on one face of a metal, it went from 0.8 to 1.9 N/m with the mesh and the thickness.", "The moments are sizes, for each element's outermost atoms, however deep those lie. Each is within a sphere whose radius is about 0.4 of its atom's shortest bond, so a change in that bond at the face changes the value by that alone.", "The cut breaks 25.3 Ba–O (2.82 to 3.00 Å) and 6.3 Co–O (1.91 Å) bonds per nm², for the two new faces together.", "The slab's two sides differ, so its energy and stress are their means, and any pair of numbers is in the order of the terminations.", "The slab's atoms weren't shaken in DFT, so any distortion that orders the orbitals at the face may have been missed. In our tests with a U on six faces whose ions have a choice of orbitals, shaking lowered two surface energies, by 12 and 23%.", "The slab is bare and stoichiometric. A learned potential (PET-OMat) chose its cut and starting positions, from which r²SCAN relaxed it, with its middle held. A reconstruction may have been missed.", "The remaining notes are on the crystal's structure and ground state.", "r²SCAN can choose the wrong magnetic order, or give one to a crystal that really has none."], "caution": "Some of these results are doubtful; see the notes after them.", "values": {"mean_surface_energy_J_per_m2": 0.96, "ionisation_energy_eV": null, "electron_affinity_eV": null, "mean_tensile_surface_stress_averaged_over_directions_N_per_m": 2.0, "outer_atoms_move_out_from_slab_middle_A": [{"O": {"least": -0.04, "greatest": 0.11}, "Ba": -0.17}, {"Co": {"least": -0.17, "greatest": -0.04}}], "moment_within_spheres_of_topmost_atoms_μB": [{"Co": 2.64}, {"Co": 2.56}], "their_moment_within_spheres_in_the_crystal_μB": [{"Co": 2.66}, {"Co": 2.66}]}, "structure": {"cell": {"a": 4.056, "b": 7.623, "c": 7.792}, "sites": [["Ba", "2q", 0, 0, 0.2539], ["La", "2r", 0, 0.5, 0.2367], ["Co", "2o", 0.5, 0.2502, 0], ["Co", "2p", 0.5, 0.2501, 0.5], ["O", "1b", 0.5, 0, 0], ["O", "1d", 0.5, 0, 0.5], ["O", "1f", 0.5, 0.5, 0], ["O", "2m", 0, 0.2639, 0], ["O", "2n", 0, 0.2967, 0.5], ["O", "4v", 0.5, 0.2899, 0.2669]], "relaxed_in": "r²SCAN", "starting_structure": "a calculated one from the Open Quantum Materials Database", "slab": {"atoms": 114, "thickness_A": 22.9, "surface_cell": {"a": 8.11, "b": 7.79, "gamma": 90.0}}}, "ground_state": {"method": "r²SCAN", "program": "dft", "energy_above_hull_meV_per_atom": 25, "magnetic_order": "antiferromagnetic"}, "notes_on_the_results": {"notes": ["Those differ slightly, which adds to the error of any difference between the runs, and can by itself fail a check.", "Once relaxed, the slab seems to have an electric field inside, which tilts its levels from one face to the other. So its levels are unreliable, and aren't given as values.", "The final run leaves forces of up to 0.81 eV/Å, so the slab isn't fully relaxed.", "The slab has no gap. That may be because its faces have states of their own or charge passes between them, but also because its d or f electrons have filled other orbitals than in the crystal, so all its values are doubtful.", "In r²SCAN+U (U = 2.3 eV on Co) the crystal is a metal. Here it's relaxed and cut without the U, which our slabs keep only for closed shells, or for magnets with a clear gap. The slab's d or f electrons may still have settled in other orbitals than the crystal's, which isn't checked directly.", "The remaining notes are on the crystal's structure and ground state.", "Without a U, the gap in r²SCAN of a compound with moments on an open d shell can be several times too narrow."]}, "run_times": {"this_property": ["The learned potential PET-OMat, first guess at the structure, which DFT may not use (38 atoms): 15 s on 4 vCPUs (Intel Xeon).", "The learned potential PET-OMat, screening and relaxations of candidate slabs, 4 runs: from 2.1 min (at most 96 atoms, 1 face) to 7.7 min (at most 200 atoms, 6 faces) on 16 vCPUs (AMD EPYC), summing to 17 min.", "r²SCAN single point, 12 runs (spin-polarised): from 23 s (38 atoms, 84 k-points) to 5.8 min (114 atoms, 16 k-points, cell with vacuum) on 16 vCPUs (AMD EPYC), summing to 27 min.", "r²SCAN relaxation in a fixed cell, 5 runs (9 k-points, spin-polarised, cell with vacuum): from 1.9 min (76 atoms, 8 steps) to 10 min (114 atoms, 15 steps) on 16 vCPUs (AMD EPYC), summing to 26 min.", "r²SCAN relaxation in a fixed cell, with its SCF unconverged (76 atoms, 25 k-points, spin-polarised, cell with vacuum): 34 min on 16 vCPUs (AMD EPYC).", "r²SCAN relaxation in a fixed cell (76 atoms, 25 k-points, spin-polarised, cell with vacuum, 10 steps): 4.1 h on 32 vCPUs (AMD EPYC).", "r²SCAN relaxation in a fixed cell (114 atoms, 25 k-points, spin-polarised, cell with vacuum, 7 steps): 4.7 h on 16 vCPUs (AMD EPYC).", "r²SCAN single point, 2 runs (76 atoms, spin-polarised, cell with vacuum): 7.1 min (9 k-points) and 32 min (49 k-points) on 16 vCPUs (AMD EPYC).", "r²SCAN single point (114 atoms, 49 k-points, spin-polarised, cell with vacuum): 71 min on 32 vCPUs (AMD EPYC).", "HSE06 single point with band energies (38 atoms, 3×3×3 k-mesh, bands at 3 k-points, spin-polarised): 56 s on 32 vCPUs (AMD EPYC).", "r²SCAN single point with band energies, 4 runs (spin-polarised): from 10 s (38 atoms, 3×3×3 k-mesh, bands at 1 k-point) to 8.6 min (114 atoms, 16 k-points, bands at 16 k-points, cell with vacuum) on 16 vCPUs (AMD EPYC), summing to 15 min.", "HSE06 single point (76 atoms, 9 k-points, spin-polarised, cell with vacuum): 12 min on 32 vCPUs (AMD EPYC).", "HSE06 single point, 2 runs (76 atoms, spin-polarised, cell with vacuum): 11 min (4 k-points) and 16 min (6 k-points) on 16 vCPUs (AMD EPYC).", "Together these used 301 vCPU-hours.", "These runs were for 3 cuts of its faces together."]}}